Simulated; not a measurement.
{"formula": "Y3GaO", "space_group": "Cmcm", "property": "magnetic ground state among collinear orders", "method": {"name": "r²SCAN", "program": "dft", "known_error": "On metals with no moment on V to Ni or in an f shell in our tests, it told rightly whether a magnet has a net moment or is an antiferromagnet in 4 of 7, gave moments to 7 of 18 that have no magnetic order, and made weak magnets' moments several times too large. Its competing phases and elements may have used one too. Put on one zero, their energies agreed within 0.13 meV per atom in nine of ten, but about one magnetic run in fifty ended in another state."}, "notes": ["The moments are spins alone, and a site's is that within a sphere whose radius is about 0.4 of its atom's shortest bond.", "A label such as Y2 counts that element's sites, in the structure's order."], "caution": "Some of these results are doubtful; see the notes after them.", "values": {"magnetic_order": "antiferromagnetic", "kind_of_order_is_decided_in_this_method": true, "net_moment_μB_per_formula_unit": 0.0, "site_moments_μB": {"Y2": [0.11, -0.11], "Ga": [0.05, -0.05]}, "list_of_orders": [{"order": "the ground state's order", "energy_meV_per_magnetic_atom": -12.1}, {"order": "parallel spins", "energy_meV_per_magnetic_atom": 0}, {"order": "no moments", "energy_meV_per_magnetic_atom": 3.8}]}, "structure": {"cell": {"a": 3.669, "b": 12.217, "c": 9.404}, "sites": [["Y", "4c", 0, 0.0533, 0.25], ["Y", "8f", 0, 0.3714, 0.0498], ["Ga", "4c", 0, 0.7472, 0.25], ["O", "4a", 0, 0, 0]], "relaxed_in": "r²SCAN", "starting_structure": "a calculated one from the Alexandria database"}, "ground_state": {"method": "r²SCAN", "program": "dft", "energy_above_hull_meV_per_atom": 36}, "notes_on_the_results": {"notes": ["By their coarse meshes of k-points, the list's energies can be several meV off.", "Spins are opposed in all of the Y2–Y2 pairs at 3.28 Å and in none at 3.61 Å. The spins form (010) layers 3.0 to 3.1 Å apart, two up and two down. The pairs that O bridges at over 140° are Y–O–Y at 4.92 Å (180°), all opposed. Only some starts reach its moments, and DFT often gives such a metal moments that the real one lacks, so this one's may not be real.", "This is the lowest state found from eight collinear starts. The list's distances and energies, per magnetic atom, are from rougher runs with fewer k-points, on the structure relaxed from parallel spins. With the two compared states relaxed and with the full k-points, this state lies 12.8 meV per magnetic atom below parallel spins. The atoms that count as magnetic here are 2/3 of the Y."]}}